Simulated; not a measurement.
{"fragment": "Ni", "formula": "Ni", "face": "NiSi(111)", "about": "Part of a network of reactions for the thermal atomic layer deposition of NiSi on itself. The slab was cut from the crystal at rev-vdW-DF2's lattice (a = 5.156, b = 3.364, c = 5.600 Å), and is 8.2 Å thick, with its lowest 57% of atoms held and Ni and Si outermost. In rev-vdW-DF2 it had the lowest surface energy, by only 1 to 3%, of 39 endings of 9 low-index faces that aren't polar, each in its smallest cell, at chemical potentials midway between those of the film's equilibria with its two neighbouring solids. In rev-vdW-DF2's tests of this slab with Cl, CO and an adatom, a finer k-mesh than the energies' moved an energy of adsorption by up to 0.01 eV (0.8%), a wider cell (where the site was the same) by 0.009 eV (0.7%), and more held layers by 0.03 eV (2.3%), where the percentages are of those energies' mean size.", "method": "Plane-wave PAW DFT. rev-vdW-DF2 made the structures and vibrations, from starts that learned potentials proposed, and r²SCAN+rVV10, optB88-vdW and RPBE are single points on those structures. optB88-vdW is close kin to rev-vdW-DF2, so their agreement shows little, and RPBE has no dispersion, so it binds large fragments too weakly. A star marks what is adsorbed. Each fragment is alone in its cell on a clean face, where a film that grows is crowded and rough. Energies are electronic, with no zero-point energy unless they say so. The slab is Ni42Si48, with its lowest 51 atoms held, in a cell of 1.16 nm² by 22.5 Å, with a dipole correction. Its k-mesh is 2×2 shifted for structures and 3×3 shifted for energies, which are extrapolated from a Gaussian smearing of 0.2 eV. Each energy had a search for lower electronic states. rev-vdW-DF2's also tested for a magnet, and the other methods have spin only where it found one. Free molecules and solids were relaxed in rev-vdW-DF2 too, in cells and meshes of their own, and each method has one cutoff for them and the slab. Atoms count as bonded within 1.22 times the sum of their covalent radii plus 0.1 Å, and hollows of different stacking aren't told apart. Wavenumbers are with the slab held still, so by the reduced mass the stretch of a bond to one of its atoms is too low, by up to about half where that atom is much the lighter.", "search": "The learned potential PET-MAD relaxed 32 starts, which were made by docking it at random sites. Another learned potential relaxed 48 more starts. DFT relaxed 2 of the proposed structures.", "known_errors": ["Against 9 binding energies of H, O and small molecules on Ru, Rh and Ir, derived from measurements, the mean absolute error was 0.33 eV (29% of the mean size) in rev-vdW-DF2, 0.49 (43%) in r²SCAN+rVV10, 0.33 (29%) in optB88-vdW and 0.29 (25%) in RPBE. In rev-vdW-DF2, all of them were too strong. RPBE's error is mostly that of NH₃ and two alkanes, which it binds too weakly or not at all. In rev-vdW-DF2, 7 differences between them of over 0.2 eV (0.61 on average) were 25% off, and 100% had the right sign. So rev-vdW-DF2 missed our pass mark (0.2 eV and 25%, with differences under 50% off and 85% right in sign). Trends between faces are barely tested. No measured case had a halogen, a precursor or a large ligand, or was on Mo or a compound.", "A random 75 early fragments were searched again, about three times as hard and from another seed. In rev-vdW-DF2 that found a state over 0.1 eV lower (3% of a mean formation energy) in 6 of them, by at most 0.8 eV. The larger ones among them had had about 50 to 65 starts on PET-MAD, where later ones have 112."], "formation_energy_eV": {"reaction": "Ni(solid) → Ni*", "rev-vdW-DF2": -0.51, "r²SCAN+rVV10": -0.51, "optB88-vdW": -0.49, "RPBE": -0.59, "range": "0.10 eV, 19% of their mean size (0.02 eV without RPBE)", "signs": "agree"}, "in_rev-vdW-DF2": {"bonded": "Ni to 3 Ni and 3 Si", "bonds_to_the_slab_Å": {"Ni1–Si(s)": [2.2, 2.26, 2.26], "Ni1–Ni(s)": [2.44, 2.64, 2.76]}, "bader_charge_e": -0.32, "work_function_eV": {"clean": 4.92, "with_it": 4.92}, "d_band_centre_of_the_bonded_atoms_when_clean_eV": -2.14, "largest_move_of_a_slab_atom_Å": 0.2, "wavenumbers_cm-1": "156 212 222", "poses_and_their_eV_above_it_on_the_structures_mesh": [["Ni to 3 Ni and 3 Si", 0.0], ["Ni to 2 Ni and 3 Si", 0.49]], "structure_Å": "Ni1 0.00 0.00 0.40; Ni(s) 0.77 -1.67 -1.66; Ni(s) 1.26 1.00 -1.44; Si(s) -0.78 1.87 -0.59; Si(s) -1.17 -1.77 -0.20; Ni(s) -2.55 0.21 -0.24; Si(s) 2.12 -0.73 0.10"}, "run_times": ["a search for a fragment's poses with the learned potential PET-MAD (91 atoms): 91 s on 16 vCPUs (AMD EPYC).", "relaxations with a learned potential, and not DFT (91 atoms): 6 s on one shared H100.", "rev-vdW-DF2 relaxation of a slab, 3 runs (90 to 91 atoms): 40 to 113 s each on 16 vCPUs (AMD EPYC).", "rev-vdW-DF2 single point on a slab, with a search for lower electronic states, 3 runs (90 to 91 atoms): 17 to 262 s each on 16 vCPUs (AMD EPYC).", "r²SCAN+rVV10 single point on a slab, with a search for lower electronic states, 2 runs (90 to 91 atoms): 106 to 173 s each on 16 vCPUs (AMD EPYC).", "optB88-vdW single point on a slab, with a search for lower electronic states, 2 runs (90 to 91 atoms): 37 to 61 s each on 16 vCPUs (AMD EPYC).", "RPBE single point on a slab, with a search for lower electronic states, 2 runs (90 to 91 atoms): 27 to 52 s each on 16 vCPUs (AMD EPYC).", "rev-vdW-DF2 force constants of an adsorbate by finite differences in the DFT code (91 atoms): 99 s on 16 vCPUs (AMD EPYC)."]}